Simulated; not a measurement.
{"formula": "RbCoF3", "space_group": "Pm-3m", "property": "infrared spectrum", "method": {"name": "r²SCAN+U (U = 2.3 eV on Co), from the harmonic vibrations at Γ and the Born charges, with those charges from Berry phases, and with the electronic permittivity in HSE06", "program": "dft", "known_error": "In our tests of r²SCAN on 200 measured infrared and Raman lines of 41 crystals, half of the frequencies were within 1.6% and nine in ten within 7%, soft ones worst, but no intensity was compared with a measurement; none of those tests was on a magnet."}, "notes": ["In our tests HSE06's electronic permittivity was 5% below the measured one in MnO, and 7 to 25% below PBEsol+U's in four oxides.", "By symmetry, the optical modes are 3T1u, seen in infrared spectra alone; and T2u, seen in neither.", "Only a few kinds of bond are examined in naming a mode's motion, so it may also stretch others.", "The magnetic order has less symmetry than the atoms, and the modes are averaged over its domains, so any splitting that it causes is left out.", "The lines are at their harmonic, transverse frequencies. Stability away from Γ wasn't calculated. Intensities are areas, averaged over directions and for a mole of the formula as it's written. A relative one has the largest as 100, and is null where symmetry forbids the line. Only the main shares of the kinetic energy are given.", "The remaining notes are on the crystal's structure and ground state.", "In our tests on five chlorides and bromides, the gap in r²SCAN with a U was up to 1.5 eV too narrow. We have tested no fluoride, whose gap may be several eV too narrow.", "r²SCAN+U can choose the wrong magnetic order, or give one to a crystal that really has none."], "caution": "Some of these results are doubtful; see the notes after them.", "values": {"infrared_active_lines": 3, "strongest_line_cm-1": 391, "its_intensity_km_per_mol": 515, "total_intensity_km_per_mol": 1042, "highest_polar_longitudinal_frequency_cm-1": 477, "lines": [{"frequency_cm-1": 125, "symmetry": "T1u", "relative_intensity": 10, "raman_active": false, "kinetic_energy": "Rb 57%, Co 28%"}, {"frequency_cm-1": 194, "symmetry": "T2u", "relative_intensity": null, "raman_active": false, "kinetic_energy": "F 100%"}, {"frequency_cm-1": 228, "symmetry": "T1u", "relative_intensity": 92, "raman_active": false, "kinetic_energy": "F 71%, Co 28%"}, {"frequency_cm-1": 391, "symmetry": "T1u", "relative_intensity": 100, "raman_active": false, "kinetic_energy": "F 86%", "motion": "stretches Co–F"}]}, "structure": {"cell": {"a": 4.123}, "sites": [["Rb", "1a", 0, 0, 0], ["Co", "1b", 0.5, 0.5, 0.5], ["F", "3c", 0, 0.5, 0.5]], "relaxed_in": "r²SCAN+U (U = 2.3 eV on Co)", "starting_structure": "a calculated one from the Materials Cloud three-dimensional crystals database, as copied in the data set Massive Atomic Diversity"}, "ground_state": {"method": "r²SCAN+U", "program": "dft", "energy_above_hull_meV_per_atom": 0, "magnetic_order": "antiferromagnetic"}, "notes_on_the_results": {"notes": ["The second strongest line, at 228 cm⁻¹, is 92% as strong as the strongest, so a small error could make them change places.", "The Born charges, as means over directions and each element's atoms, are 1.26 for Rb, 2.30 for Co and −1.19 for F. A line's dipole needn't follow from the mean Born charges, since their principal values run from −1.76 to −0.90 for F. A flat surface's strongest phonon polariton, at which the permittivity is −1, lies at 449 cm⁻¹."]}, "run_times": {"this_property": ["r²SCAN+U finite-difference Γ-point phonons with their ground state (10 atoms, 4×4×4 k-mesh, spin-polarised): 40 s on 16 vCPUs (AMD EPYC).", "r²SCAN+U single point with Berry-phase polarisation, 5 runs (10 atoms, 4×4×4 k-mesh, spin-polarised): 6 to 37 s each on 4 vCPUs (AMD EPYC), summing to 95 s.", "HSE06 single point (10 atoms, 16 k-points, spin-polarised): 20 s on 16 vCPUs (AMD EPYC).", "HSE06 DFPT permittivity and Born charges with their ground state (10 atoms, 16 k-points, further k-points of its own for the field's response, spin-polarised): 61 s on 16 vCPUs (AMD EPYC).", "Together these used 39 vCPU-minutes."]}}